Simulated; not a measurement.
{"step": "O2* → 2 O*", "face": "RhAl(110)", "about": "Part of a network of reactions for the thermal atomic layer deposition of RhAl on itself. The slab was cut from the crystal at rev-vdW-DF2's lattice (a = 2.990 Å), and is 6.4 Å thick, with its lowest 50% of atoms held and Al and Rh outermost. In rev-vdW-DF2 it had the lowest surface energy of 8 endings of 5 low-index faces that aren't polar, each in its smallest cell, at chemical potentials midway between those of the film's equilibria with its two neighbouring solids. In rev-vdW-DF2's tests of this slab with Cl, CO and an adatom, a finer k-mesh than the energies' moved an energy of adsorption by up to 0.04 eV (2.3%), a wider cell (where the site was the same) by 0.009 eV (0.5%), and more held layers by 0.06 eV (3.7%), where the percentages are of those energies' mean size.", "method": "Plane-wave PAW DFT in our DFT code. rev-vdW-DF2 made the structures and vibrations, from starts that learned potentials proposed, and r²SCAN+rVV10, optB88-vdW and RPBE are single points on those structures. optB88-vdW is close kin to rev-vdW-DF2, so their agreement shows little, and RPBE has no dispersion, so it binds large fragments too weakly. A star marks what is adsorbed. Each fragment is alone in its cell on a clean face, where a film that grows is crowded and rough. Energies are electronic, with no zero-point energy unless they say so. The slab is Al32Rh32, with its lowest 32 atoms held, in a cell of 1.01 nm² by 22.5 Å, with a dipole correction. Its k-mesh is 2×2 shifted for structures and 3×3 for energies, which are extrapolated from a Gaussian smearing of 0.2 eV. Each energy had a search for lower electronic states. rev-vdW-DF2's also tested for a magnet, and the other methods have spin only where it found one. Wavenumbers are with the slab held still, so by the reduced mass the stretch of a bond to one of its atoms is too low, by up to about half where that atom is much the lighter. Reactants and products are each at their lowest found, and apart, from runs that aren't among those timed here. For a metal complex that any cycle doses, a whole silane, H2, O2, O3 and N2O, that is only among the forms in which it lands from the gas. Free molecules and solids were relaxed in rev-vdW-DF2 too, in cells and meshes of their own, and each method has one cutoff for them and the slab. Atoms count as bonded within 1.22 times the sum of their covalent radii plus 0.1 Å, and hollows of different stacking aren't told apart.", "search": "The learned potential PET-MAD began 18 scans and 40 guesses with the bonds half made, and refined the lowest, which it also tried at 24 other places. Another learned potential climbed from 32 copies of the lowest tops. DFT tried 2 of the lowest paths, and a lower one may exist. Moves between sites and conformers are taken to be faster than the step. One calculator jumped between all these structures, which is the likely cause of any warning on its trajectory's energy.", "known_errors": ["Against 15 barriers of small molecules on Ru, Rh, Ir and NiAl, derived from measurements (three are those of functionals that match molecular beams, one of them RPBE), the mean absolute error was 0.41 eV (46% of the mean size) in rev-vdW-DF2, 0.50 (55%) in r²SCAN+rVV10, 0.35 (39%) in optB88-vdW and 0.16 (18%) in RPBE. On average rev-vdW-DF2 put the 7 from the gas 0.56 eV (77%) too low, the 5 splittings on the surface 0.29 eV (31%) too low and the 3 recombinations 0.28 eV (22%) too high. In rev-vdW-DF2, 29 differences between them of over 0.2 eV (0.87 on average) were 58% off, and 86% had the right sign. So rev-vdW-DF2 missed our pass mark (0.2 eV and 25%, with differences under 50% off and 85% right in sign). RPBE met it. Trends between faces are barely tested. No measured case had a halogen, a precursor or a large ligand, or was on Mo or a silicide.", "A random 162 steps were searched again on PET-MAD alone, about three times as hard and from another seed. In rev-vdW-DF2 its top was over 0.1 eV lower (about 14% of a typical barrier) in 24, and that much higher in 11. Only 10 of the lower ones were converged saddles that lead to the products, and those were at most 0.5 eV lower.", "As a test of the program alone, VASP made r²SCAN+rVV10 single points on the same structures for 1099 steps of smaller fragments without spin. Its barriers differed from our DFT code's by a mean 0.004 eV (0.6% of their mean size), and by at most 0.03."], "outcome": "The top is a saddle that was converged on DFT's forces, with a negative curvature along its mode. DFT relaxations from its two sides gave the structures before and after it. Those could stop at 0.05 eV/Å, so either may be a shelf and no true minimum.", "top_above_the_reactants_eV": {"rev-vdW-DF2": 0.01, "r²SCAN+rVV10": 0.05, "optB88-vdW": 0.0, "RPBE": 0.03, "range": "0.05 eV, of values near zero (0.05 eV without RPBE)"}, "top_above_the_free_molecule_eV": {"rev-vdW-DF2": -1.51, "r²SCAN+rVV10": -1.29, "optB88-vdW": -1.65, "RPBE": -0.67, "range": "0.98 eV, 77% of their mean size (0.36 eV without RPBE)", "signs": "agree"}, "reaction_energy_eV": {"rev-vdW-DF2": -4.45, "r²SCAN+rVV10": -4.81, "optB88-vdW": -4.57, "RPBE": -4.28, "range": "0.53 eV, 12% of their mean size (0.36 eV without RPBE)", "signs": "agree"}, "rates": {"about": "By transition-state theory, at kT/h over the highest in free energy of the top and the two sides, with no tunnelling, diffusion or count of equivalent paths. Where two fragments meet, a constant is per site, and is to be multiplied by both coverages. The adsorbate's atoms vibrate harmonically on a rigid slab, with imaginary modes and those under 50 cm⁻¹ raised to that, which understates the entropy of what is loosely bound.", "°C": [200, 300, 400], "forward": {"rev-vdW-DF2_zero_point_change_to_the_top_eV": -0.02, "rev-vdW-DF2_prefactor_over_the_top_at_300_°C_per_s": "6.9e+12", "log10_rate_constant_per_s": {"rev-vdW-DF2": [12.9, 12.9, 12.9], "r²SCAN+rVV10": [12.5, 12.6, 12.7], "optB88-vdW": [13.0, 13.0, 13.0], "RPBE": [12.7, 12.7, 12.8], "range": [0.5, 0.4, 0.3], "range_without_RPBE": [0.5, 0.4, 0.3]}}, "backward": {"rev-vdW-DF2_zero_point_change_to_the_top_eV": -0.04, "rev-vdW-DF2_prefactor_over_the_top_at_300_°C_per_s": "9.8e+12", "log10_rate_constant_per_s": {"rev-vdW-DF2": [-34.2, -25.9, -20.1], "r²SCAN+rVV10": [-38.3, -29.3, -23.0], "optB88-vdW": [-35.3, -26.8, -20.9], "RPBE": [-32.5, -24.5, -18.9], "range": [5.8, 4.8, 4.1], "range_without_RPBE": [4.1, 3.4, 2.9]}}, "from_the_gas": {"about": "Of an ideal gas that is trapped at every collision, and then either leaves or takes this step, on 15 sites a nm².", "collisions_per_site_and_s_at_10_Pa": [14000.0, 13000.0, 12000.0], "log10_chance_per_collision": {"rev-vdW-DF2": [0.0, 0.0, 0.0], "r²SCAN+rVV10": [0.0, 0.0, 0.0], "optB88-vdW": [0.0, 0.0, 0.0], "RPBE": [0.0, 0.0, 0.0], "range": [0.0, 0.0, 0.0], "range_without_RPBE": [0.0, 0.0, 0.0]}}}, "in_rev-vdW-DF2": {"apart": {"O2*": "O to 1 Al and 1 Rh (×2)", "O*": "O to 2 Al and 1 Rh"}, "along_the_path": {"before": {"eV_against_the_top_on_the_structures_mesh": -0.01, "parting_O1–O2_Å": 1.57, "bonded": "O to 1 Al and 1 Rh (×2)"}, "top": {"eV_against_the_top_on_the_structures_mesh": 0.0, "parting_O1–O2_Å": 1.67, "bonded": "O to 1 Al and 1 Rh (×2)"}, "after": {"eV_against_the_top_on_the_structures_mesh": -4.64, "parting_O1–O2_Å": 4.57, "bonded": "O to 2 Al and 1 Rh (×2)"}}, "at_the_top": {"bonds_to_the_slab_Å": {"O1–Al(s)": [1.94], "O1–Rh(s)": [2.15], "O2–Al(s)": [1.94], "O2–Rh(s)": [2.14]}, "bader_charge_e": -1.54, "bader_charges_e": {"O1": -0.77, "O2": -0.77}, "work_function_eV": {"clean": 5.05, "with_it": 5.29}, "d_band_centre_of_the_bonded_atoms_when_clean_eV": -1.61, "largest_move_of_a_slab_atom_Å": 0.29, "wavenumbers_cm-1": "374i 175 258 349 386 409", "structure_Å": "O1 0.00 0.00 1.49; O2 1.66 0.15 1.49; Al(s) -0.87 1.26 0.29; Rh(s) -0.01 -1.25 -0.26; Al(s) 2.53 -1.11 0.29; Rh(s) 1.68 1.39 -0.26"}}, "doubts": ["Some of these results are doubtful; see the notes after them."], "notes_on_the_results": {"doubts": ["On PET-MAD the molecule broke as it landed in 37 of 40 tries, so it probably also has a faster way to split than this one."]}, "run_times": ["a search for a fragment's poses with the learned potential PET-MAD (66 atoms): 146 s on 16 vCPUs (AMD EPYC).", "a search for a step's saddles with the learned potential PET-MAD (66 atoms): 646 s on 16 vCPUs (AMD EPYC).", "rev-vdW-DF2 search for a saddle and its ends in our DFT code, with the learned potential PET-MAD choosing the steps, 2 runs (66 atoms): 727 to 891 s each on 16 vCPUs (Intel Xeon).", "rev-vdW-DF2 relaxation of a slab in our DFT code (64 atoms): 21 s on 16 vCPUs (AMD EPYC).", "rev-vdW-DF2 single point on a slab in our DFT code, with a search for lower electronic states, 3 runs (64 to 66 atoms): 12 to 139 s each on 16 vCPUs (AMD EPYC).", "r²SCAN+rVV10 single point on a slab in our DFT code, with a search for lower electronic states, 2 runs (64 to 66 atoms): 55 to 104 s each on 16 vCPUs (AMD EPYC).", "optB88-vdW single point on a slab in our DFT code, with a search for lower electronic states, 2 runs (64 to 66 atoms): 19 to 59 s each on 16 vCPUs (AMD EPYC, Intel Xeon).", "RPBE single point on a slab in our DFT code, with a search for lower electronic states, 2 runs (64 to 66 atoms): 16 to 52 s each on 16 vCPUs (AMD EPYC, Intel Xeon).", "searches for saddles and their ends with a learned potential, and not DFT (66 atoms): 10 s on one shared H100.", "rev-vdW-DF2 force constants of an adsorbate by finite differences in our DFT code (66 atoms): 120 s on 16 vCPUs (Intel Xeon)."]}